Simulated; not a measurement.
{"material": "amorphous SiO₂/largely crystalline HfO₂ with an oxide layer of Ra, at 3.6×10¹⁴ cations/cm²", "family": "thinner and thicker dipole layers between amorphous silica and largely crystalline hafnia", "design": {"dopant": "Ra", "codopant": null, "share": 50, "cations": 4}, "added_cations_1e14_per_cm2": {"Ra": 3.63}, "method": "Learned potentials made this structure. NEP89 quenched the two films, and PET-MAD relaxed them, and then, with every mass set to 25 u, melted the middle of the stack at 5000 K, held it at 3200 K for 4.5 ps, cooled it to 1400 K in 9 ps and then to 100 K, and relaxed it. r²SCAN at 500 eV (PAW, Γ point, dipole correction) then relaxed it for up to 12 steps, towards 0.12 eV/Å. Atoms tagged 0 stayed where the potentials put them, and those tagged 2 moved as one body. The undoped stacks' and crystalline oxides' values were calculated beforehand in the DFT code, with the same PAW files. A threshold shift is the vacuum step of a blank, which is the same stack with a layer of HfO₂, less this stack's. The blank's layer has as many cations as this one. What HSE06 adds to the blank is taken from a blank with eight. No cell was tested for whether bonds still join the silica to the hafnia.", "check_against_measurements": "At this dose the method failed its check. With La, Al and Y, mean shifts from the blank were 0.165 V off, where predicting no shift gives 0.166, though the three came out in the measured order. From the stack with no layer, which wasn't the check's zero, they were 0.05 V off. The measured values were interpolated or scaled from other doses, and the other elements and quantities are unchecked at this one. No measured shift was compared for Ra.", "limits": "There is no silicon channel, gate metal or fixed charge, and the layer was put at the interface by hand. The potentials have no explicit long-range electrostatics. PET-MAD's energies favour large dipoles more than r²SCAN's do, so it probably exaggerates differences between layers. The slab's free faces can set its gap. The melt's height is fixed by an assumed volume for each oxide, which the added thickness mostly repeats.", "note": "This is one small glass. Its step scatters from glass to glass by 0.6 to 1.2 V, depending on the layer, so only the mean of many is a prediction. A state's shares are as the DFT code divides it among the atoms, and another division would give other shares.", "zero_of_the_shifts": "The blank only adds HfO₂ to HfO₂, which should shift nothing, yet its vacuum step lies 0.21 ± 0.05 V from that of the stack with no layer, for an unknown cause. So the zero of these shifts is unsure by about that much, and those from the blank were mostly more negative than the measured ones.", "threshold_shift_of_all_cells_V": {"mean": -0.875, "standard_error": 0.082, "cells": 128, "mean_from_the_stack_with_no_layer": -0.662}, "r2SCAN": {"vacuum_step_hafnia_less_silica_eV": 2.81, "slab_gap_eV": 1.168, "highest_filled_state_shares": {"O": 0.89, "Si": 0.0, "Hf": 0.04, "Ra": 0.08}, "lowest_empty_state_shares": {"O": 0.71, "Si": 0.27, "Hf": 0.0, "Ra": 0.01}, "threshold_shift_V": -4.512, "largest_force_left_eV_per_angstrom": 0.104, "dopants": {"Ra": {"effective_coordination_number": 4.5, "oxygen_bond_angstrom": 2.65, "share_of_its_oxygens_on_Si": 0.0, "share_of_its_oxygens_on_Hf": 1.0}}, "Si_O_Si_bridges": 48, "oxygens_on_one_Si": 0, "O_O_bonds": 0}, "structure_from_the_learned_potentials": {"cell_angstrom": [10.5, 10.5, 28.0], "elements": "O Si Si O O Si Si O O Si O O Si O O O O O Si O O O O O O O O O Si O O Si O O O Si Si O O O Si O O O Si O O Si O O Si Si Si O Si O O O O Si O O Si Si Si O Si Si O O O O O O Hf O Hf Hf O O O O Hf Hf O Hf O O O O O O Hf Hf O O Hf Hf O O Hf O O Hf Hf O O O O Hf Hf O O Hf O O Hf O O O O O Hf O O Hf O Hf O Hf O O O O Hf O O O Hf O O O O Hf Ra Ra Ra O Ra O O O", "tags": "01110100000101101000111101010101000000001111011110100011100101011101100111221122212122111222121122112212222111121121112212121211122222121122112111111111", "positions_angstrom": [[0.079, 10.281, 7.489], [7.51, 2.823, 11.409], [6.977, 5.571, 10.577], [3.278, 2.787, 11.281], [1.404, 2.57, 7.285], [6.492, 3.237, 8.854], [5.028, 10.358, 6.853], [2.867, 2.865, 5.175], [10.083, 4.404, 7.509], [9.795, 4.608, 5.897], [2.537, 8.238, 8.257], [1.207, 3.581, 9.645], [1.362, 2.436, 5.664], [8.953, 8.566, 11.548], [4.524, 0.408, 10.826], [9.0, 10.304, 5.33], [7.792, 6.872, 10.083], [5.268, 10.115, 8.432], [1.043, 3.939, 8.085], [8.203, 4.44, 5.546], [8.665, 9.142, 8.987], [5.674, 6.18, 11.352], [0.75, 2.258, 11.785], [0.668, 8.916, 10.012], [4.459, 1.349, 6.55], [0.121, 10.34, 12.158], [0.972, 0.906, 5.273], [4.426, 8.247, 10.143], [0.024, 10.211, 5.852], [0.745, 7.522, 12.247], [4.045, 9.175, 6.32], [4.672, 2.038, 10.83], [6.815, 3.069, 7.329], [0.403, 8.743, 5.33], [2.076, 5.134, 7.69], [9.358, 0.05, 8.541], [3.682, 5.298, 7.912], [0.218, 3.483, 5.137], [10.279, 6.094, 5.447], [7.656, 1.917, 5.21], [4.32, 6.711, 10.623], [3.083, 6.939, 15.548], [7.668, 4.462, 11.583], [1.476, 4.792, 11.921], [0.621, 7.326, 6.07], [3.92, 5.607, 9.505], [5.956, 2.409, 11.835], [5.187, 9.668, 9.967], [6.652, 9.346, 10.601], [2.228, 7.192, 5.86], [0.041, 8.828, 11.516], [4.264, 2.882, 6.021], [7.805, 0.562, 6.075], [8.265, 0.832, 7.62], [10.057, 1.216, 11.422], [5.094, 2.562, 9.368], [6.512, 4.816, 9.235], [6.435, 10.212, 6.071], [4.238, 3.925, 7.278], [1.627, 6.361, 11.463], [4.31, 6.599, 7.159], [1.242, 6.482, 9.903], [3.308, 7.849, 6.869], [1.744, 3.361, 11.134], [1.134, 7.786, 8.907], [9.826, 0.893, 9.86], [7.058, 3.302, 5.758], [7.969, 8.472, 10.267], [3.178, 6.698, 11.774], [5.545, 3.432, 5.142], [0.199, 7.421, 7.655], [7.617, 2.552, 9.816], [9.67, 3.704, 15.404], [2.059, 5.17, 17.555], [4.273, 3.745, 21.337], [0.391, 3.748, 22.812], [5.85, 8.98, 18.736], [3.226, 7.313, 17.466], [5.688, 5.5, 20.855], [3.159, 5.495, 21.049], [2.833, 0.244, 22.86], [7.327, 1.693, 16.859], [6.937, 1.994, 22.438], [0.494, 5.626, 18.723], [8.41, 5.495, 21.05], [6.938, 8.994, 22.438], [4.672, 5.543, 17.226], [2.001, 2.372, 17.496], [9.694, 7.288, 19.237], [8.082, 7.243, 22.862], [5.642, 3.748, 22.81], [5.686, 1.998, 20.852], [3.482, 3.746, 17.217], [1.688, 8.992, 22.439], [3.42, 3.838, 15.26], [10.153, 3.755, 19.111], [1.688, 5.494, 22.44], [4.274, 7.245, 21.339], [6.679, 3.654, 14.994], [9.964, 1.413, 17.051], [1.687, 1.994, 22.438], [0.392, 0.248, 22.811], [7.235, 8.988, 17.076], [9.525, 3.745, 21.338], [9.524, 7.246, 21.338], [0.391, 7.249, 22.814], [0.437, 1.999, 20.854], [4.647, 1.948, 17.23], [9.705, 0.204, 19.246], [8.465, 7.338, 17.552], [5.991, 5.46, 18.719], [3.16, 8.994, 21.05], [9.752, 8.994, 17.192], [8.002, 3.716, 16.404], [8.083, 0.244, 22.86], [1.739, 0.252, 18.923], [8.461, 0.123, 17.587], [4.57, 3.745, 19.177], [2.832, 7.242, 22.862], [3.159, 1.997, 21.049], [1.74, 7.27, 18.946], [8.409, 8.996, 21.05], [3.225, 0.171, 17.464], [2.834, 3.744, 22.863], [3.093, 0.579, 15.539], [9.523, 0.246, 21.337], [4.532, 0.228, 19.188], [5.976, 1.998, 18.727], [7.043, 0.239, 19.016], [4.273, 0.246, 21.337], [5.641, 0.249, 22.81], [0.439, 5.499, 20.855], [8.41, 1.996, 21.048], [5.641, 7.248, 22.813], [0.663, 9.001, 18.695], [0.438, 8.998, 20.854], [10.005, 6.079, 17.046], [2.004, 9.0, 17.159], [6.938, 5.494, 22.439], [5.688, 8.998, 20.855], [4.538, 7.262, 19.193], [7.083, 3.724, 18.469], [8.084, 3.744, 22.862], [0.48, 1.888, 18.708], [0.971, 5.701, 15.029], [5.291, 5.848, 14.719], [5.451, 1.377, 14.825], [7.365, 5.734, 16.832], [0.893, 1.595, 14.977], [4.518, 8.998, 17.224], [8.685, 1.886, 12.066], [7.049, 7.222, 18.985]]}, "structure_after_r2SCAN": {"cell_angstrom": [10.5, 10.5, 28.0], "elements": "O Si Si O O Si Si O O Si O O Si O O O O O Si O O O O O O O O O Si O O Si O O O Si Si O O O Si O O O Si O O Si O O Si Si Si O Si O O O O Si O O Si Si Si O Si Si O O O O O O Hf O Hf Hf O O O O Hf Hf O Hf O O O O O O Hf Hf O O Hf Hf O O Hf O O Hf Hf O O O O Hf Hf O O Hf O O Hf O O O O O Hf O O Hf O Hf O Hf O O O O Hf O O O Hf O O O O Hf Ra Ra Ra O Ra O O O", "tags": "01110100000101101000111101010101000000001111011110100011100101011101100111221122212122111222121122112212222111121121112212121211122222121122112111111111", "positions_angstrom": [[0.079, 10.281, 7.489], [7.491, 2.787, 11.438], [6.99, 5.549, 10.574], [3.26, 2.78, 11.209], [1.404, 2.57, 7.285], [6.493, 3.215, 8.873], [5.028, 10.358, 6.853], [2.867, 2.865, 5.175], [10.083, 4.404, 7.509], [9.795, 4.608, 5.897], [2.537, 8.238, 8.257], [1.19, 3.58, 9.629], [1.362, 2.436, 5.664], [8.955, 8.559, 11.522], [4.494, 0.389, 10.796], [9.0, 10.304, 5.33], [7.795, 6.856, 10.055], [5.268, 10.115, 8.432], [1.043, 3.939, 8.085], [8.203, 4.44, 5.546], [8.653, 9.139, 8.955], [5.685, 6.152, 11.339], [0.732, 2.254, 11.76], [0.651, 8.904, 10.0], [4.459, 1.349, 6.55], [0.127, 10.322, 12.148], [0.972, 0.906, 5.273], [4.458, 8.215, 10.096], [0.024, 10.211, 5.852], [0.742, 7.512, 12.244], [4.045, 9.175, 6.32], [4.657, 2.024, 10.814], [6.815, 3.069, 7.329], [0.403, 8.743, 5.33], [2.076, 5.134, 7.69], [9.358, 0.05, 8.541], [3.682, 5.298, 7.912], [0.218, 3.483, 5.137], [10.279, 6.094, 5.447], [7.656, 1.917, 5.21], [4.333, 6.693, 10.63], [3.074, 6.211, 15.532], [7.686, 4.433, 11.553], [1.48, 4.784, 11.901], [0.621, 7.326, 6.07], [3.935, 5.595, 9.488], [5.925, 2.391, 11.803], [5.188, 9.654, 9.976], [6.66, 9.34, 10.583], [2.228, 7.192, 5.86], [0.046, 8.811, 11.53], [4.264, 2.882, 6.021], [7.805, 0.562, 6.075], [8.265, 0.832, 7.62], [10.054, 1.196, 11.432], [5.085, 2.532, 9.332], [6.525, 4.8, 9.216], [6.435, 10.212, 6.071], [4.238, 3.925, 7.278], [1.63, 6.359, 11.488], [4.31, 6.599, 7.159], [1.255, 6.47, 9.905], [3.308, 7.849, 6.869], [1.726, 3.352, 11.133], [1.136, 7.772, 8.93], [9.849, 0.881, 9.843], [7.058, 3.302, 5.758], [7.974, 8.456, 10.254], [3.179, 6.711, 11.744], [5.545, 3.432, 5.142], [0.199, 7.421, 7.655], [7.606, 2.525, 9.82], [9.591, 2.971, 15.294], [2.013, 4.344, 17.548], [4.293, 2.982, 21.345], [0.411, 2.985, 22.82], [5.863, 8.243, 18.743], [3.221, 6.578, 17.466], [5.709, 4.737, 20.863], [3.179, 4.732, 21.057], [2.853, -0.519, 22.868], [7.363, 0.976, 16.8], [6.957, 1.231, 22.446], [0.476, 4.845, 18.727], [8.43, 4.732, 21.058], [6.958, 8.231, 22.446], [4.639, 4.771, 17.22], [2.068, 1.556, 17.562], [9.702, 6.523, 19.24], [8.102, 6.48, 22.87], [5.662, 2.985, 22.818], [5.706, 1.235, 20.86], [3.483, 2.982, 17.218], [1.708, 8.23, 22.447], [3.313, 2.982, 15.243], [10.168, 2.973, 19.122], [1.708, 4.731, 22.448], [4.294, 6.482, 21.347], [6.694, 2.975, 14.878], [10.024, 0.637, 17.034], [1.708, 1.231, 22.446], [0.412, -0.515, 22.819], [7.239, 8.243, 17.094], [9.545, 2.982, 21.346], [9.544, 6.484, 21.346], [0.411, 6.486, 22.822], [0.457, 1.236, 20.862], [4.677, 1.21, 17.223], [9.7, -0.554, 19.239], [8.46, 6.578, 17.568], [5.964, 4.725, 18.721], [3.18, 8.231, 21.058], [9.746, 8.222, 17.2], [7.963, 3.004, 16.332], [8.103, -0.519, 22.868], [1.739, -0.531, 18.964], [8.48, -0.612, 17.565], [4.57, 2.989, 19.174], [2.852, 6.479, 22.87], [3.179, 1.234, 21.057], [1.737, 6.482, 18.921], [8.429, 8.233, 21.058], [3.217, -0.577, 17.489], [2.854, 2.981, 22.871], [3.122, -0.243, 15.539], [9.543, -0.517, 21.345], [4.55, -0.52, 19.185], [5.994, 1.267, 18.727], [7.058, -0.484, 18.992], [4.293, -0.517, 21.345], [5.661, -0.514, 22.818], [0.459, 4.736, 20.863], [8.43, 1.233, 21.056], [5.661, 6.485, 22.821], [0.66, 8.23, 18.711], [0.458, 8.235, 20.862], [9.956, 5.268, 17.061], [2.013, 8.251, 17.198], [6.958, 4.731, 22.447], [5.708, 8.235, 20.863], [4.546, 6.492, 19.184], [7.073, 3.003, 18.445], [8.104, 2.981, 22.87], [0.493, 1.105, 18.721], [0.97, 4.873, 15.064], [5.302, 5.186, 14.777], [5.39, 0.709, 14.83], [7.313, 5.028, 16.77], [1.043, 1.08, 15.021], [4.524, 8.239, 17.247], [8.662, 1.823, 12.025], [7.053, 6.463, 18.996]]}, "run_times": ["melt and quench of 2 cells with the learned potential PET-MAD, 64 runs (152 atoms): 1,861 to 4,522 s each on 4 vCPUs (AMD EPYC, Intel Xeon).", "r²SCAN relaxation, 128 runs (152 atoms): 225 to 1,373 s each on 16 vCPUs (AMD EPYC, Intel Xeon).", "HSE06 single point, 4 runs (152 atoms): 377 to 443 s each on 16 vCPUs (AMD EPYC)."]}